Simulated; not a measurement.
{"formula": "PdAuZn2", "space_group": "P4/mmm", "property": "relaxed structure and formation energy", "method": {"name": "r²SCAN", "program": "dft", "known_error": "On alloys and other crystals with few anions or none in our tests, it missed measured formation enthalpies by 0.05 eV per atom and volumes by 1.5% on average. Its competing phases and elements may have used any of our builds. Put on one zero, their energies agreed within 0.13 meV per atom in nine of ten, but about one magnetic run in fifty ended in another state."}, "notes": ["A learned potential took the relaxation's first steps, and DFT finished it. No distortion of lower symmetry was looked for, except any that an order of spins or orbitals brings, so the crystal may be unstable against one.", "The values with spin–orbit coupling rest on a further run, with no atom moved. All the others leave it out.", "The hull is built from a list of measured and predicted phases of these elements, in the same method. Most of those were relaxed by a learned potential and then loosely by DFT, which in a few left the potential's cell as it was.", "In our tests the cohesive energies of 22 transition metals missed by 0.4 eV per atom on average, and a compound carries its elements' errors in proportion.", "The states at the Fermi level are averaged over about 0.1 eV.", "The formation energy is relative to fcc Pd (ferromagnetic in r²SCAN, unlike the real metal; the moments lower that metal by about 10 meV per Pd atom), fcc Au and hcp Zn."], "caution": "Some of these results are doubtful; see the notes after them.", "structure": {"cell": {"a": 3.121, "c": 6.069}, "sites": [["Pd", "1a", 0, 0, 0], ["Au", "1b", 0, 0, 0.5], ["Zn", "2h", 0.5, 0.5, 0.2363]], "relaxed_in": "r²SCAN", "before_relaxation": {"source": "a calculated one from the Alexandria database", "space_group": "P4/mmm", "cell": {"a": 3.211, "c": 5.943}, "sites": [["Pd", "1a", 0, 0, 0], ["Au", "1b", 0, 0, 0.5], ["Zn", "2h", 0.5, 0.5, 0.2375]]}}, "values": {"formation_energy_eV_per_atom": -0.405, "energy_above_hull_meV_per_atom": 9, "cohesive_energy_eV_per_atom": 3.02, "band_gap_eV": 0.0, "states_at_fermi_level_per_eV_per_atom": 0.28, "unenhanced_sommerfeld_coefficient_mJ_per_K2_per_mol_of_atoms": 0.67, "density_g_per_cm3": 12.2, "volume_Å3_per_atom": 14.78, "magnetic_order": "none", "formation_energy_with_spin_orbit_eV_per_atom": -0.407, "band_gap_with_spin_orbit_eV": 0.0, "states_at_fermi_level_with_spin_orbit_per_eV_per_atom": 0.29, "dimensions_of_bonding": 3, "is_polar": false, "nearest_neighbours_Å": {"Pd–Zn": 2.63, "Au–Zn": 2.73}, "neighbours": {"Pd": "8 Zn at 2.63 Å and 2 Au at 3.03 Å", "Au": "8 Zn at 2.73 Å, 2 Pd at 3.03 Å and 4 Au at 3.12 Å", "Zn": "4 Pd at 2.63 Å, 4 Au at 2.73 Å and 6 Zn (1 at 2.87, 4 at 3.12 and 1 at 3.20 Å)"}, "shortest_distances_of_other_pairs_Å": {"Pd–Pd": 3.12}, "lowest_mixture_of_other_formulas": [{"formula": "PdZn", "space_group": "P4/mmm", "share_of_atoms": 0.5, "formation_energy_eV_per_atom": -0.596, "structure_is_from": "the Materials Project"}, {"formula": "AuZn", "space_group": "P2_13", "share_of_atoms": 0.5, "formation_energy_eV_per_atom": -0.232, "structure_is_by_analogy": true}], "energy_above_that_mixture_meV_per_atom": 9}, "notes_on_the_results": {"notes": ["The AuZn in the mixture lies 10 meV per atom below a measured form, which is in space group Pm-3m (COD 1510322).", "Learned potentials relaxed some other structures of this formula and put them higher, and DFT didn't calculate them, so one may still be lower. The nearest is in space group Fm-3m, and is estimated to lie about 5 meV per atom higher.", "The relaxed crystal is itself among the listed phases, one from Alexandria.", "No lower state came from starting with parallel spins."]}, "run_times": {"relaxation_and_ground_state": ["The learned potential PET-MAD, first guess at the structure, which DFT may not use (4 atoms): 19 s on 4 vCPUs (AMD EPYC).", "r²SCAN single point, 4 runs (4 atoms): from 6 s (150 k-points, spin-polarised) to 9 s (512 k-points, spin-polarised, light settings) on 4 vCPUs (AMD EPYC), summing to 28 s.", "r²SCAN relaxation (4 atoms, 640 k-points, 7 steps): 12 s on 4 vCPUs (AMD EPYC).", "r²SCAN relaxation (4 atoms, 3,584 k-points, 5 steps): 11 s on 16 vCPUs (AMD EPYC).", "r²SCAN single point with band energies (4 atoms, 810 k-points, bands at 325 k-points): 12 s on 4 vCPUs (AMD EPYC).", "r²SCAN single point with density of states (4 atoms, 2,744 k-points): 15 s on 4 vCPUs (AMD EPYC).", "r²SCAN+SOC single point with density of states (4 atoms, 2,744 k-points): 15 s on 16 vCPUs (AMD EPYC).", "Together these used 13 vCPU-minutes."]}}